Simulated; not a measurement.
{"formula": "TiNiC", "space_group": "P-62m", "property": "electric field gradients and quadrupole couplings", "method": {"name": "r²SCAN", "program": "our DFT code", "known_error": "In our tests on 74 crystals, 83 quadrupole couplings of various elements lay typically 10% from the measured ones, and within 25% four times in five, though small ones can be far off."}, "notes": ["The gradients are for atoms at rest. Vzz is the tensor's principal value of largest size. A coupling is the size of eQVzz/h, for the isotope's tabulated quadrupole moment Q (Stone, IAEA, INDC(NDS)-0833, 2021). A site's number counts its element's sites in the structure's order.", "The gradient at Ni is less sure than the known error says. In our repeats of gradients over 0.3 × 10²¹ V/m² that passed our other checks, our DFT code's and VASP's sizes differed by over a quarter at 17 of 48 sites of Ni and 12 of 44 of Ir, against 4% of all others."], "caution": "Some of these results are doubtful; see the notes after them.", "values": {"sites": {"Ti": {"Vzz_1e21_V_per_m2": 1.24, "asymmetry": 0.75, "Vzz_axis": "at right angles to c", "isotope": "49Ti", "quadrupole_coupling_size_MHz": 7.43, "highest_NQR_line_MHz": 1.5}, "Ni": {"Vzz_1e21_V_per_m2": -2.9, "asymmetry": 0.57, "isotope": "61Ni", "quadrupole_coupling_size_MHz": 11.4, "highest_NQR_line_MHz": 5.98}, "C1": {"Vzz_1e21_V_per_m2": 0.83, "asymmetry": 0.0}, "C2": {"Vzz_1e21_V_per_m2": -1.1, "asymmetry": 0.0}}}, "structure": {"cell": {"a": 5.629, "c": 3.157}, "sites": [["Ti", "3f", 0.4048, 0, 0], ["Ni", "3g", 0.743, 0, 0.5], ["C", "1a", 0, 0, 0], ["C", "2d", "1/3", "2/3", 0.5]], "relaxed_in": "r²SCAN", "starting_structure": "a guess, made by putting other elements into a known structure and scaling its cell"}, "ground_state": {"method": "r²SCAN", "program": "our DFT code", "energy_above_hull_meV_per_atom": 233, "magnetic_order": "none"}, "notes_on_the_results": {"notes": ["At Ni, C1 and C2, a coarser mesh of k-points may change the gradient by up to a quarter, or by 0.04 × 10²¹ V/m² where it is small."]}, "run_times": {"this_property": ["Our DFT code, r²SCAN single point with electric field gradients (9 atoms, 5,850 k-points): 26 s on 16 vCPUs (AMD EPYC).", "Our DFT code, r²SCAN single point with electric field gradients (9 atoms, 2,880 k-points): 48 s on 4 vCPUs (AMD EPYC).", "Together these used 10 vCPU-minutes."]}}